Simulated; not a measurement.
{"formula": "C23H28NO3P", "space_group": "P1", "property": "band gap under pressure", "method": {"name": "r²SCAN+rVV10, from cells of slightly less and more volume with the shape and atoms relaxed, at 0 K", "program": "dft", "known_error": "In our tests of r²SCAN on nine mostly stiff crystals without moments, the gap's dE/d ln V was on average 1.0 eV from the measured one and its dE/dP 7 meV per GPa, though a soft crystal's error per GPa can be many times that."}, "notes": ["Its molecules, chains or layers are only weakly bound to one another, so the modulus, and any slope per GPa, is rough.", "The remaining notes are on the crystal's structure and ground state.", "In a crystal of molecules, the gap in r²SCAN+rVV10 was typically 35 to 45% narrower than by G₀W₀ in our tests."], "caution": "Some of these results are doubtful; see the notes after them.", "structure": {"cell": {"a": 5.722, "b": 9.587, "c": 9.875, "alpha": 109.5, "beta": 93.95, "gamma": 97.87}, "sites": [["C", "1a", 0, 0, 0], ["C", "1a", 0.003, 0.9202, 0.1078], ["C", "1a", 0.1365, 0.0707, 0.6631], ["C", "1a", 0.1702, 0.7555, 0.2118], ["C", "1a", 0.1764, 0.833, 0.1154], ["C", "1a", 0.2465, 0.3054, 0.6183], ["C", "1a", 0.3497, 0.186, 0.6622], ["C", "1a", 0.3542, 0.1821, 0.1035], ["C", "1a", 0.4165, 0.5231, 0.392], ["C", "1a", 0.4505, 0.2835, 0.2114], ["C", "1a", 0.4847, 0.2536, 0.8166], ["C", "1a", 0.5072, 0.1102, 0.5503], ["C", "1a", 0.5027, 0.6423, 0.5188], ["C", "1a", 0.5485, 0.4078, 0.337], ["C", "1a", 0.5994, 0.5351, 0.9035], ["C", "1a", 0.6903, 0.3854, 0.8485], ["C", "1a", 0.7236, 0.6497, 0.5918], ["C", "1a", 0.772, 0.4171, 0.4107], ["C", "1a", 0.8166, 0.8491, 0.2926], ["C", "1a", 0.8245, 0.929, 0.1981], ["C", "1a", 0.8583, 0.5376, 0.5369], ["C", "1a", 0.8859, 0.3858, 0.9624], ["C", "1a", 0.9896, 0.7622, 0.3], ["H", "1a", 0.0127, 0.1239, 0.7353], ["H", "1a", 0.0431, 0.0147, 0.5541], ["H", "1a", 0.1346, 0.2519, 0.5143], ["H", "1a", 0.1385, 0.3648, 0.6982], ["H", "1a", 0.2436, 0.5152, 0.3351], ["H", "1a", 0.3065, 0.6886, 0.217], ["H", "1a", 0.3157, 0.8251, 0.0453], ["H", "1a", 0.387, 0.3871, 0.6051], ["H", "1a", 0.3575, 0.29, 0.8939], ["H", "1a", 0.405, 0.065, 0.4426], ["H", "1a", 0.3971, 0.729, 0.5622], ["H", "1a", 0.4633, 0.5483, 0.8282], ["H", "1a", 0.5271, 0.547, 1.0059], ["H", "1a", 0.5728, 0.0179, 0.5734], ["H", "1a", 0.6599, 0.1902, 0.5466], ["H", "1a", 0.7458, 0.6284, 0.925], ["H", "1a", 0.6753, 0.8546, 0.361], ["H", "1a", 0.6899, 0.9974, 0.1931], ["H", "1a", 0.7671, 0.3769, 0.7479], ["H", "1a", 0.7879, 0.7421, 0.6916], ["H", "1a", 0.8157, 0.3969, 0.0652], ["H", "1a", 0.8752, 0.3287, 0.3678], ["H", "1a", 0.8893, 0.0871, 0.0305], ["H", "1a", 0.9641, 0.2841, 0.9306], ["H", "1a", 0.9228, 0.9224, 0.8928], ["H", "1a", 1.0262, 0.4821, 0.9817], ["H", "1a", 0.9827, 0.701, 0.3746], ["H", "1a", 1.0317, 0.5447, 0.5928], ["P", "1a", 0.3894, 0.9926, 0.8469], ["O", "1a", 0.2052, 0.95, 0.7072], ["O", "1a", 0.4937, 0.8634, 0.8527], ["O", "1a", 0.5766, 0.1291, 0.8475], ["N", "1a", 0.2384, 0.0719, 0.9856]], "relaxed_in": "r²SCAN+rVV10", "starting_structure": "a measured one from the Crystallography Open Database"}, "values": {"gap_slope_with_pressure_meV_per_GPa": -29.3, "gap_slope_with_log_volume_eV": 0.34, "least_direct_gap_slope_with_log_volume_eV": -0.09, "hydrostatic_bulk_modulus_GPa": 11.6}, "ground_state": {"method": "r²SCAN+rVV10", "program": "dft", "energy_above_hull_meV_per_atom": 180, "band_gap_eV": 3.57, "magnetic_order": "none"}, "notes_on_the_results": {"notes": ["With 2% less and more volume (steps of 0.02 in ln V), and the shape and atoms relaxed, the pressure changes by +0.25 and −0.21 GPa, which is a bulk modulus of 11.6 GPa. Each 1% of volume changes a by 0.48%, b by 0.28% and c by 0.23%, and the angles too.", "The r²SCAN+rVV10 gap changes by −7 meV when squeezed and by +7 meV when stretched, so dE/d ln V is 0.34 eV and dE/dP is −29.3 meV per GPa.", "The least direct gap changes by +2 meV when squeezed and by −1 meV when stretched, so its dE/d ln V is −0.09 eV and its dE/dP is 7.7 meV per GPa.", "A slope of under 1 eV in the volume is within the method's error, so even its sign is unsure."]}, "run_times": {"this_property": ["r²SCAN+rVV10 relaxation in a fixed cell, 11 runs (56 atoms, 96 k-points): from 52 s (1 step) to 3.2 min (8 steps) on 16 vCPUs, summing to 21 min.", "r²SCAN+rVV10 single point with band energies, 3 runs (56 atoms, 24 k-points, bands at 79 k-points): 21 to 32 s each on 16 vCPUs (AMD EPYC), summing to 83 s.", "Together these used 6.1 vCPU-hours."]}}